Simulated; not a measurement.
{"formula": "Hf4ZnN2", "space_group": "Cmcm", "property": "Bader charges", "method": {"name": "r²SCAN, with Bader's analysis of the density", "program": "our DFT code", "known_error": "In our tests on over 100 crystals, our DFT code's and VASP's mean charges of an element differed by 0.01 e in the median, and by about 0.3 e at most, in perchlorates, where our DFT code's match a calculation with all the electrons."}, "notes": ["Sites are numbered by element in the order of the structure's list, and are given only where an element's atoms differ by 0.05 e or more.", "A Bader charge is not an oxidation state: in a salt it's usually smaller, and in an alloy it also counts how the atoms share the space.", "Our own script averages the atoms' charges, and gives any maximum of the density on a bond between two like atoms of a non-metal or metalloid to those atoms.", "Electrons between the atoms, as in an electride, count as an atom's unless the density has a maximum there.", "The values leave out spin–orbit coupling."], "values": {"mean_charges_e": {"Hf": 1.43, "Zn": -1.7, "N": -2.01}, "charges_of_unlike_sites_e": {"Hf1": 1.69, "Hf2": 1.09, "Hf3": 1.47}, "mean_basin_volumes_Å3": {"Hf": 14.5, "Zn": 21.4, "N": 12.4}}, "structure": {"cell": {"a": 3.303, "b": 11.042, "c": 11.413}, "sites": [["Hf", "4a", 0, 0, 0], ["Hf", "4c", 0, 0.4229, 0.25], ["Hf", "8f", 0, 0.2618, 0.6072], ["Zn", "4c", 0, 0.1107, 0.25], ["N", "8f", 0, 0.3668, 0.0611]], "relaxed_in": "r²SCAN", "starting_structure": "a calculated one from the Alexandria database"}, "ground_state": {"method": "r²SCAN", "program": "our DFT code", "energy_above_hull_meV_per_atom": 10, "magnetic_order": "none"}, "run_times": {"this_property": ["Our DFT code, r²SCAN single point with Bader charges (14 atoms, 450 k-points): 24 s on 16 vCPUs (AMD EPYC)."]}}